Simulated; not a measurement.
{"material": "amorphous Zn₆₁In₃₉ oxide", "family": "amorphous oxide semiconductors", "design": {"base": "In", "second": "Zn", "second_percent": 61, "third": null, "third_percent": 0, "fourth": null, "fourth_percent": 0}, "nominal_atomic_percent": {"In": 17.77, "O": 54.44, "Zn": 27.79}, "method": "One cell of this glass, which learned potentials quenched from the melt and DFT then relaxed. One cell's values scatter about the glass's. Springs kept the hot anions from pairing. So fast a quench leaves more disorder than a real glass has, and the composition may really crystallise or unmix. VASP then calculated the cells in r²SCAN+rVV10 at one k-point, without spin. A cell counts as relaxed if no force is over 0.15 eV/Å. A learned potential proposes how the ions follow a strain or a field, and directions in which it slides are pinned. That can leave one cell's modulus a fifth too high. The moduli are Voigt's averages, an upper bound. Neighbours are counted within 1.32 times the cation's usual distance to its three nearest anions, and their means are over the cations. The mean bond length averages each kind of bond's median. The formation energy is from the elements' crystals and molecules, whose runs had their own cutoff and k-meshes, with no correction. The electrons' responses are plain r²SCAN's. ε∞ is from our DFT code, by perturbation theory on a 3×3×3 mesh, with the cells as VASP had relaxed them. The ions' part of κ is VASP's, with Born charges from a finite field at one k-point. The spectrum is VASP's, of independent electrons on a 3×3×3 mesh, with the empty bands raised by HSE06's shift. Tauc's line is fitted where α is 30,000 to 200,000 per cm, and no gap is given where it ends well below the cells' lowest transitions. The index is at 633 nm, from our DFT code's ε∞, with that spectrum's dispersion.", "check_against_measurements": {"summary": "Against measurements on dense films and bulk glasses of oxides and oxynitrides, this method's mean error, and its root-mean-square error in a change, were: density 1% low and 5% (45 cases); Young's modulus 18% low and 21% (29 cases); index 1% high and 3% (34 cases); dielectric constant κ 3% low and 37% (76 cases); Tauc gap 13% low and 23% (31 cases, and 1 with no value). Over amorphous materials of all sorts, they were 1% high and 2% for 50 bond lengths, and 1% high and 13% for 53 coordination numbers. No formation energy or thermal conductivity was compared. Those cases had ε∞ from VASP's finite field at one k-point, so the index and κ with our DFT code's ε∞ haven't been compared with measurements.", "properties": {"density": {"bar": "met", "least_change_taken_as_resolved": "12%"}, "Young's modulus": {"bar": "missed, with an error in a change of 21% (23% among films), against a bar of 11% and 64% for predicting no change", "least_change_taken_as_resolved": "26%"}, "refractive index": {"bar": "missed, with an error in a change of 4.1% among films, against a bar of 3.5% and 19% for predicting no change", "least_change_taken_as_resolved": "7%"}, "dielectric constant κ": {"bar": "missed, with an error in a change of 37% (45% among films), against a bar of 15% and 90% for predicting no change", "least_change_taken_as_resolved": "57%"}, "mean bond length": {"bar": "missed, with an error in a change of 2.7% among films, against a bar of 2% and 22% for predicting no change", "least_change_taken_as_resolved": "4%"}, "mean coordination number": {"bar": "missed, with an error in a change of 13% (15% among films), against a bar of 10% and 69% for predicting no change", "least_change_taken_as_resolved": "17%"}}}, "atoms_in_the_cell": {"In": 18, "O": 55, "Zn": 28}, "density_g_per_cm3": 6.171, "youngs_modulus_gpa": 102.03, "mean_coordination": 4.826, "mean_bond_length_angstrom": 2.07, "formation_energy_ev_per_atom": -1.626, "static_dielectric_constant": 14.4, "refractive_index": 2.226, "bulk_modulus_gpa": 105.388, "shear_modulus_gpa": 38.109, "electronic_dielectric_constant": 4.507, "hse06_gap_between_levels_at_gamma_ev": 2.027, "failures": [], "structure_from_the_learned_potential": {"cubic_cell_side_angstrom": 10.896, "positions_angstrom": {"In": [[2.423, 0.124, 8.293], [1.975, 10.82, 0.967], [2.779, 5.407, 9.76], [3.194, 6.474, 2.258], [5.502, 8.533, 7.774], [0.412, 4.733, 1.863], [7.967, 8.671, 9.903], [4.628, 3.531, 4.101], [9.104, 5.783, 10.434], [9.958, 0.768, 8.065], [4.963, 10.632, 10.728], [0.091, 2.928, 10.171], [10.151, 1.803, 2.493], [6.855, 7.084, 2.199], [0.566, 5.606, 7.528], [0.335, 7.066, 4.944], [5.955, 5.481, 9.772], [4.487, 0.66, 5.887]], "O": [[5.956, 9.115, 9.703], [2.17, 0.806, 6.102], [5.95, 2.284, 5.555], [8.858, 2.991, 3.675], [0.578, 10.129, 8.051], [1.594, 4.12, 0.174], [4.369, 9.509, 4.971], [10.42, 6.432, 1.059], [7.594, 0.142, 4.259], [10.129, 7.202, 6.833], [0.944, 3.065, 3.075], [10.875, 4.887, 5.572], [6.055, 1.411, 10.399], [10.18, 8.373, 3.634], [5.159, 5.06, 5.553], [6.53, 3.806, 8.567], [6.722, 7.599, 6.364], [1.375, 6.043, 3.287], [3.61, 4.441, 2.48], [0.276, 9.299, 0.949], [2.603, 9.426, 2.346], [2.33, 4.488, 7.938], [3.913, 1.439, 3.878], [6.192, 10.442, 6.752], [9.474, 10.38, 6.267], [7.531, 5.591, 3.429], [2.881, 3.528, 5.437], [3.505, 9.181, 7.67], [4.887, 7.474, 2.679], [1.29, 8.964, 5.172], [9.138, 2.216, 9.5], [2.636, 6.959, 0.328], [4.374, 4.117, 10.314], [4.465, 6.705, 8.853], [9.625, 3.731, 1.044], [5.549, 10.413, 1.853], [7.237, 5.517, 0.615], [7.99, 8.526, 1.105], [1.418, 7.076, 8.955], [8.638, 0.604, 1.467], [10.101, 4.673, 8.929], [8.897, 2.182, 6.752], [3.532, 1.377, 0.868], [7.383, 8.565, 3.687], [7.57, 6.677, 9.031], [8.83, 10.539, 9.569], [2.18, 6.639, 6.089], [0.408, 0.452, 3.715], [7.996, 4.875, 6.407], [9.846, 7.769, 9.769], [0.371, 1.23, 0.62], [0.962, 1.87, 8.512], [3.957, 1.588, 7.928], [6.16, 2.887, 2.646], [3.005, 10.032, 10.154]], "Zn": [[1.997, 1.558, 4.119], [0.954, 9.486, 3.297], [8.305, 6.653, 7.216], [6.282, 3.828, 6.658], [7.9, 1.278, 10.61], [1.487, 4.357, 4.467], [7.748, 0.637, 6.243], [8.94, 9.508, 4.61], [7.443, 10.19, 2.379], [10.817, 8.395, 8.204], [9.979, 10.613, 0.244], [3.085, 8.15, 9.376], [2.958, 8.463, 5.926], [8.504, 3.545, 8.175], [6.791, 6.07, 5.087], [6.314, 9.208, 5.119], [7.814, 4.097, 2.185], [5.01, 1.372, 2.203], [4.368, 9.355, 3.036], [9.28, 3.752, 5.396], [7.234, 1.981, 4.002], [0.751, 7.631, 10.844], [9.74, 8.09, 1.822], [3.463, 5.276, 6.432], [2.305, 2.648, 7.167], [0.501, 10.599, 5.82], [3.33, 3.294, 0.947], [5.093, 2.56, 9.202]]}}, "structure_relaxed_by_dft": {"cubic_cell_side_angstrom": 10.873, "positions_angstrom": {"In": [[2.41, 0.135, 8.29], [1.967, 10.782, 0.987], [2.774, 5.394, 9.748], [3.154, 6.516, 2.274], [5.481, 8.517, 7.746], [0.402, 4.719, 1.869], [7.93, 8.661, 9.871], [4.624, 3.543, 4.087], [9.078, 5.794, 10.396], [9.93, 0.769, 8.055], [4.938, 10.603, 10.703], [0.09, 2.921, 10.153], [10.134, 1.792, 2.479], [6.836, 7.047, 2.188], [0.563, 5.588, 7.517], [0.339, 7.048, 4.941], [5.937, 5.469, 9.733], [4.478, 0.672, 5.888]], "O": [[5.912, 9.077, 9.691], [2.163, 0.816, 6.081], [5.947, 2.28, 5.547], [8.846, 2.949, 3.678], [0.565, 10.125, 8.077], [1.586, 4.118, 0.184], [4.363, 9.51, 4.971], [10.401, 6.408, 1.045], [7.54, 0.109, 4.268], [10.108, 7.187, 6.809], [0.947, 3.054, 3.077], [10.865, 4.862, 5.572], [6.031, 1.406, 10.392], [10.151, 8.332, 3.628], [5.164, 5.07, 5.531], [6.517, 3.8, 8.547], [6.721, 7.607, 6.343], [1.351, 6.036, 3.286], [3.604, 4.471, 2.484], [0.281, 9.273, 0.95], [2.606, 9.339, 2.331], [2.326, 4.483, 7.931], [3.924, 1.44, 3.873], [6.17, 10.431, 6.771], [9.458, 10.363, 6.255], [7.533, 5.561, 3.413], [2.907, 3.533, 5.436], [3.491, 9.185, 7.655], [4.882, 7.458, 2.681], [1.272, 8.954, 5.175], [9.116, 2.213, 9.484], [2.646, 6.956, 0.321], [4.367, 4.111, 10.299], [4.447, 6.677, 8.788], [9.602, 3.689, 1.06], [5.548, 10.385, 1.84], [7.218, 5.501, 0.599], [7.96, 8.483, 1.088], [1.405, 7.056, 8.926], [8.623, 0.586, 1.471], [10.081, 4.665, 8.919], [8.888, 2.174, 6.737], [3.508, 1.369, 0.88], [7.378, 8.505, 3.684], [7.535, 6.678, 9.004], [8.788, 10.519, 9.549], [2.186, 6.625, 6.062], [0.423, 0.43, 3.67], [7.995, 4.862, 6.396], [9.815, 7.768, 9.737], [0.371, 1.217, 0.611], [0.964, 1.885, 8.492], [3.954, 1.58, 7.913], [6.148, 2.89, 2.63], [2.98, 10.011, 10.142]], "Zn": [[2.007, 1.542, 4.086], [0.95, 9.43, 3.28], [8.291, 6.643, 7.196], [6.281, 3.832, 6.634], [7.875, 1.281, 10.599], [1.507, 4.344, 4.466], [7.714, 0.654, 6.244], [8.919, 9.456, 4.625], [7.44, 10.138, 2.372], [10.797, 8.388, 8.169], [9.962, 10.579, 0.225], [3.077, 8.135, 9.354], [2.951, 8.452, 5.912], [8.482, 3.544, 8.153], [6.787, 6.089, 5.062], [6.311, 9.229, 5.092], [7.805, 4.067, 2.162], [5.009, 1.371, 2.189], [4.374, 9.348, 3.037], [9.271, 3.737, 5.379], [7.213, 1.959, 3.987], [0.749, 7.617, 10.806], [9.716, 8.066, 1.814], [3.486, 5.287, 6.45], [2.302, 2.656, 7.143], [0.498, 10.604, 5.789], [3.326, 3.298, 0.963], [5.079, 2.556, 9.186]]}}, "run_times": ["r²SCAN response to a field in our DFT code, 4 runs (101 atoms): 30 to 37 s each on one H100."]}